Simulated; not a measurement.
{"formula": "La(CO3)F", "space_group": "P-62m", "property": "quasiparticle band gap", "method": {"name": "G₀W₀ from r²SCAN with the DFT code's correction for the incomplete basis and the self-energy's off-diagonal terms, without phonons or spin–orbit coupling, but for the values that name the coupling", "program": "The DFT code, with the basis correction and the off-diagonal terms from", "known_error": "In our tests on 3 compounds of La or Th, G₀W₀ from r²SCAN with the basis correction and the off-diagonal terms missed 3 measured band gaps by 0.4 eV on average (by 7% in the median) and by 0.6 at worst, and was always too wide. Spin–orbit coupling was included in those tests."}, "notes": ["The quasiparticles' weights and the gaps between the same states are interpolated between the mesh's points, where other states can leak into them, and so are only rough.", "For the gap with spin–orbit coupling, each band edge is moved as the coupling moves it in r²SCAN.", "G₀W₀'s conduction bottom may be another state than r²SCAN's. So any part of the coupling's effect that comes from lowering that bottom, and not from raising the valence top, may not apply.", "Excitons absorb light below this gap: by some tens of meV in a covalent semiconductor, by up to several tenths of an eV in an oxide, and by 1 to 4 eV where molecular ions or separate groups, such as NO₂⁻ or VO₄³⁻, hold them."], "values": {"band_gap_eV": 8.16, "gap_type": "indirect", "valence_top_at": "M", "conduction_bottom_at": "L", "least_direct_gap_eV": 8.39, "least_direct_gap_at": "M", "numerical_error_eV": 0.33, "quasiparticle_weight_at_valence_top": 0.79, "quasiparticle_weight_at_conduction_bottom": 0.83, "gap_between_the_same_states_in_r²SCAN_eV": 5.68, "gap_between_the_same_states_with_bare_exchange_eV": null, "band_gap_with_spin_orbit_eV": 8.11, "least_direct_gap_with_spin_orbit_eV": 8.34}, "structure": {"cell": {"a": 7.254, "c": 4.922}, "sites": [["La", "3f", 0.3271, 0, 0], ["C", "3g", 0.6015, 0, 0.5], ["O", "3g", 0.4231, 0, 0.5], ["O", "6i", 0.6853, 0, 0.2715], ["F", "1a", 0, 0, 0], ["F", "2c", "1/3", "2/3", 0]], "relaxed_in": "r²SCAN", "starting_structure": "a calculated one from the Materials Project"}, "ground_state": {"method": "r²SCAN", "program": "dft", "energy_above_hull_meV_per_atom": 0, "band_gap_eV": 4.85, "magnetic_order": "none"}, "notes_on_the_results": {"notes": ["In r²SCAN the conduction-band bottom lies elsewhere, at Γ.", "G₀W₀ changes the order of the bands at the bottom's k-point: another state there starts lower in r²SCAN, but G₀W₀ lifts it further.", "On 36 k-points, with the screening and the empty bands cut off at 100 eV, G₀W₀'s gap is an unconverged 7.89 eV between the two states that form the edges with the basis correction, but before the bands mix. Extrapolating the mesh, from 12 and 36 points, changes that by 0.00 eV. The DFT code's own correction for the incomplete basis, taken from two further runs on that finer mesh, one without it and one with it and with the program's own choice of bands and screening cutoff, changes it by +0.39 eV. The self-energy's off-diagonal terms, which let the bands mix, are from one more run on that mesh, with more bands, and change the gap by −0.12 eV. An edge lies between the mesh's points, where the correction is interpolated. The numerical error is about ±0.33 eV, mostly from the basis. The basis's share of that error isn't measured for this crystal, but is taken as 40% of the correction, and at least 0.25 eV. That of the mixing is taken as 1% of the gap.", "An edge lies at a k-point that only the coarser mesh has, so the gap with bare exchange isn't given.", "Leaving out phonons usually makes so wide a gap wider than the real one, but G₀W₀ itself can fall short here, and the two errors then partly cancel: against measured gaps with the phonons' narrowing removed, G₀W₀ from r²SCAN (with an extrapolated basis) was 0.3 eV too narrow in MgO and 0.9 in LiF.", "r²SCAN can mix the empty f levels of La with the d levels, which the off-diagonal terms can undo.", "The weights Z, the gaps between the same states and any remark on the bands' order are for the states before they mix.", "The compact f levels of La converge very slowly with the basis in GW, so where they form a band edge, the gap rests on the DFT code's correction for that basis, and may be off by a few tenths of an eV.", "The quasiparticle equation is linearised, but for the off-diagonal terms' effect, which is the difference between its roots with and without them. The weights Z are from the runs without the basis correction.", "The DFT code gives the quasiparticle levels and their correction for the basis, and our own scripts extrapolate them in k-points and interpolate them onto a denser mesh of k-points."]}, "run_times": {"this_property": ["G₀W₀@r²SCAN quasiparticle energies with their ground state, 2 runs (18 atoms, 569 bands, 100 eV screening cutoff): 55 s (12 k-points) and 3.8 min (36 k-points) on 4 vCPUs (AMD EPYC).", "r²SCAN single point with band energies (18 atoms, 80 k-points, bands at 9 k-points): 12 s on 4 vCPUs (AMD EPYC).", "G₀W₀@r²SCAN quasiparticle energies without the basis correction, with their ground state (18 atoms, 36 k-points, 569 bands, 100 eV screening cutoff): 4.0 min on 4 vCPUs (Intel Xeon).", "G₀W₀@r²SCAN quasiparticle energies with the basis correction, with their ground state (18 atoms, 36 k-points, 426 bands, 100 eV screening cutoff): 3.8 min on 4 vCPUs (Intel Xeon).", "G₀W₀@r²SCAN quasiparticle energies with the basis correction and off-diagonal terms, with their ground state (18 atoms, 36 k-points, 519 bands, 100 eV screening cutoff): 6.5 min on 4 vCPUs (Intel Xeon).", "r²SCAN+SOC single point with band energies (18 atoms, 80 k-points, with a search for the band edges over many further k-points): 12 s on 16 vCPUs (AMD EPYC).", "Together these used 80 vCPU-minutes."]}}